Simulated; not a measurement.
{"formula": "Ti5Au2C3", "space_group": "R-3m", "property": "optical response and colour of a metal", "method": {"name": "r²SCAN", "program": "dft", "known_error": "In our tests on 21 metals, its reflectance near 633 nm missed the measured one by 4 percentage points in the median, but by 19 to 28 in copper, TiN and AuAl₂, and in an earlier test by 38 in VN."}, "notes": ["The spectrum is that of independent particles, without local fields or spin–orbit coupling. The free electrons' damping isn't calculated, but taken as 0.1 eV. The transitions between bands are smeared by 0.1 eV, and their lifetimes, which would smooth peaks and dips, are left out.", "A reflectance is a flat surface's at normal incidence, and the colour is that of its mirror reflection in daylight. They and ε are means over polarisations. The film is free-standing and has that mean ε, and the sunlight is AM1.5G. The sphere is far smaller than the wavelength, and a value for a range is a mean over photon energy. The dip is the lowest clear local minimum from 390 to 750 nm, and its place is only rough.", "r²SCAN puts the filled d bands of Au too high, so any transitions from them begin too low, in a true metal by some tenths of an eV.", "The lowest plasmon is taken as the first energy at which ε₁ rises through zero with an ε₂ under 2, or under 5 if that zero is sharp. The strongest peak of energy loss can lie far higher. Over 8 eV ε₁ often grazes zero, so the plasmon can be many eV wide, and another zero could have counted. Its energy hasn't been tested against measurement."], "values": {"unscreened_plasma_energy_of_free_electrons_eV": 3.09, "least_unscreened_plasma_energy_over_polarisations_eV": 2.8, "polarisation_of_plasmon_and_onset": "across c", "lowest_plasmon_eV": 11.72, "interband_onset_eV": null, "reflectance_percent": {"450 nm": 49, "550 nm": 50, "633 nm": 47, "650 nm": 46}, "permittivity_at_633_nm": {"ε1": 3.5, "ε2": 16}, "dip_in_reflectance": {"wavelength_nm": 650, "reflectance_percent": 46}, "interband_ε2": {"0.5 eV": 46, "0.75 eV": 52, "1 eV": 60, "1.25 eV": 32, "1.5 eV": 25, "2 eV": 17, "3 eV": 12, "5 eV": 11}, "colour_CIELAB": {"L*": 75, "a*": 0, "b*": 1, "C*": 1}, "sunlight_absorbed_by_an_opaque_piece_percent": 44, "daylight_through_a_10_nm_film_percent": 27, "width_of_hyperbolic_range_eV": 0.0, "absorption_of_a_small_sphere_in_water_um2_per_um3": {"400 to 700 nm": 15, "700 to 1350 nm": 5.4}, "mean_interband_ε2_from_800_to_2500_nm": 44}, "structure": {"cell": {"a": 3.069, "c": 48.278}, "sites": [["Ti", "3a", 0, 0, 0], ["Ti", "6c", 0, 0, 0.1908], ["Ti", "6c", 0, 0, 0.2839], ["Au", "6c", 0, 0, 0.096], ["C", "3b", 0, 0, 0.5], ["C", "6c", 0, 0, 0.3602]], "relaxed_in": "r²SCAN", "starting_structure": "a calculated one, made by putting other elements into a structure from the Materials Project or the Crystallography Open Database and relaxing it with the learned potential PET-OMat"}, "ground_state": {"method": "r²SCAN", "program": "dft", "energy_above_hull_meV_per_atom": 14, "magnetic_order": "none"}, "notes_on_the_results": {"notes": ["The free electrons' plasma energy is 3.09 eV (3.2 across c and 2.8 along c). The plasmon is given for light polarised across c, where the crystal conducts best. That polarisation's ε₁ first rises through zero at 0.38 eV, but with an ε₂ of 63 that is too damped to count as a plasmon. The lowest zero that is sharp, or has little loss, is the plasmon at 11.72 eV.", "Up to 8 eV, the mean ε₂ of the transitions between bands has local peaks of 68 at 0.9 eV and 12 at 4.8 eV. For light polarised across c, the ε₂ of the transitions between bands is already over 1 at 0.3 eV, the lowest energy that is looked at, so no onset is given. A clear window, in which it stays under 1 just above the plasmon, is looked for only where the plasmon lies under 5 eV.", "At 633 nm, depending on the polarisation, it reflects 48% across c and 44% along c, a contrast of 4 points.", "The absorption of a small sphere of it in water has no strong, clear peak between 0.5 and 5 eV, but rises to 46 μm² per μm³ by 5 eV. The sphere's plasmon needs ε₁ near −3.5 and a small ε₂.", "From 4.77 eV to 5.72 eV, ε₁ is negative for one polarisation and positive for another, and that is the widest of several such stretches. But to count as hyperbolic it has to be larger in size than ε₂ in both, and no such range is 0.05 eV wide. Within that stretch it comes nearest at 5.01 eV, where ε is −2.2 + 10i across c and 2.4 + 11i along c."]}, "run_times": {"this_property": ["r²SCAN single point with independent-particle optics (10 atoms, 484 k-points, 67 empty bands, k·p interpolation between the k-points): 29 min on 4 vCPUs (AMD EPYC)."]}}